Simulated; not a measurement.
{"formula": "TiPd4Pt", "space_group": "Cmmm", "property": "optical response and colour of a metal", "method": {"name": "r²SCAN", "program": "dft", "known_error": "In our tests on 21 metals, its reflectance near 633 nm missed the measured one by 4 percentage points in the median, but by 19 to 28 in copper, TiN and AuAl₂, and in an earlier test by 38 in VN."}, "notes": ["The spectrum is that of independent particles, without local fields or spin–orbit coupling. The free electrons' damping isn't calculated, but taken as 0.1 eV. The transitions between bands are smeared by 0.1 eV, and their lifetimes, which would smooth peaks and dips, are left out.", "A reflectance is a flat surface's at normal incidence, and the colour is that of its mirror reflection in daylight. They and ε are means over polarisations. The film is free-standing and has that mean ε, and the sunlight is AM1.5G. The sphere is far smaller than the wavelength, and a value for a range is a mean over photon energy.", "The lowest plasmon is taken as the first energy at which ε₁ rises through zero with an ε₂ under 2, or under 5 if that zero is sharp. The strongest peak of energy loss can lie far higher. Over 8 eV ε₁ often grazes zero, so the plasmon can be many eV wide, and another zero could have counted. Its energy hasn't been tested against measurement."], "structure": {"cell": {"a": 3.895, "b": 11.593, "c": 3.962}, "sites": [["Ti", "2a", 0, 0, 0], ["Pd", "4i", 0, 0.3389, 0], ["Pd", "4j", 0, 0.1649, 0.5], ["Pt", "2c", 0.5, 0, 0.5]], "relaxed_in": "r²SCAN", "starting_structure": "a guess, made by putting other elements into another crystal's structure, and relaxing or resizing it with learned potentials"}, "values": {"unscreened_plasma_energy_of_free_electrons_eV": 4.35, "least_unscreened_plasma_energy_over_polarisations_eV": 4.01, "polarisation_of_plasmon_and_onset": "along a", "lowest_plasmon_eV": 8.75, "interband_onset_eV": null, "reflectance_percent": {"450 nm": 67, "550 nm": 65, "633 nm": 67, "650 nm": 67}, "permittivity_at_633_nm": {"ε1": -6.4, "ε2": 41}, "interband_ε2": {"0.5 eV": 57, "0.75 eV": 48, "1 eV": 45, "1.25 eV": 41, "1.5 eV": 39, "2 eV": 39, "3 eV": 20, "5 eV": 5.3}, "plasmonic_quality_−ε1/ε2_at_633_nm": 0.16, "colour_CIELAB": {"L*": 85, "a*": 1, "b*": -1, "C*": 2}, "sunlight_absorbed_by_an_opaque_piece_percent": 35, "daylight_through_a_10_nm_film_percent": 11, "width_of_hyperbolic_range_eV": 0.0, "absorption_of_a_small_sphere_in_water_um2_per_um3": {"400 to 700 nm": 8.9, "700 to 1350 nm": 3.2}, "mean_interband_ε2_from_800_to_2500_nm": 45}, "ground_state": {"method": "r²SCAN", "program": "dft", "energy_above_hull_meV_per_atom": 2, "magnetic_order": "none"}, "notes_on_the_results": {"notes": ["The free electrons' plasma energy is 4.35 eV (4.6 along a, 4.0 along b and 4.4 along c). The plasmon is given for light polarised along a, where the crystal conducts best. That polarisation's ε₁ first rises through zero at 0.71 eV, but with an ε₂ of 43 that is too damped to count as a plasmon. The lowest zero that is sharp, or has little loss, is the plasmon at 8.75 eV.", "Up to 8 eV, the mean ε₂ of the transitions between bands has a local peak of 46 at 1.8 eV. For light polarised along a, the ε₂ of the transitions between bands is already over 1 at 0.3 eV, the lowest energy that is looked at, so no onset is given. A clear window, in which it stays under 1 just above the plasmon, is looked for only where the plasmon lies under 5 eV.", "At 633 nm, depending on the polarisation, it reflects 65% along a, 69% along b and 66% along c, a contrast of 4 points.", "The absorption of a small sphere of it in water has no strong, clear peak between 0.5 and 5 eV, but rises to 101 μm² per μm³ by 5 eV. The sphere's plasmon needs ε₁ near −3.5 and a small ε₂.", "From 0.59 eV to 0.96 eV, ε₁ is negative for one polarisation and positive for another, and that is the widest of several such stretches. But to count as hyperbolic it has to be larger in size than ε₂ in both, and no such range is 0.05 eV wide. Within that stretch it comes nearest at 0.80 eV, where ε is 10 + 40i along a, 7.6 + 61i along b and −13 + 49i along c."]}, "run_times": {"this_property": ["r²SCAN single point with independent-particle optics (6 atoms, 648 k-points, 58 empty bands, k·p interpolation between the k-points): 26 min on 4 vCPUs (AMD EPYC)."]}}